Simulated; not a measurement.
{"formula": "AgSnO(PO4)", "space_group": "C2/c", "property": "phonon spectrum", "method": {"name": "harmonic phonons by finite displacements in r²SCAN", "program": "The DFT code for the forces and phonopy 4.13 for the interpolation, with our own scripts for the force constants and sums", "known_error": "In our tests of r²SCAN on insulators without moments, the highest optical frequency at Γ, without any longitudinal shift, was typically 1.3% from the measured one (91 crystals) and the entropy at 298 K 1.2% (62), with nine in ten within about 6 and 4%, but one soft polar mode was 30% too low."}, "notes": ["The force constants are from frozen waves at 6 distinct wavevectors, on a superlattice that is at least 11 Å across.", "The LO–TO splitting is from Born charges and ε∞ found by perturbation theory with r²SCAN.", "The optical frequencies at Γ are without the shift of the longitudinal modes.", "The sums over the modes are given whether or not the crystal survives to each temperature, and leave out anharmonicity and thermal expansion.", "An instability between the calculated wavevectors could be missed, as could a weak one to a uniform strain.", "The Debye temperature is that of a Debye spectrum with the same mean frequency, and can lie far from the usual one, which rests on the sound waves.", "Wavevectors q are in the reciprocal axes of the conventional cell. After ≡ comes the shortest equivalent one.", "The values leave out spin–orbit coupling.", "The remaining notes are on the crystal's structure and ground state.", "r²SCAN puts Cu's and Ag's filled d levels too high, so such a compound's gap is typically 0.8 to 1.5 eV too narrow, and can close."], "caution": "Some of these results are doubtful; see the notes after them.", "structure": {"cell": {"a": 6.944, "b": 8.795, "c": 7.253, "beta": 116.1}, "sites": [["Ag", "4e", 0, 0.3363, 0.25], ["Sn", "4a", 0, 0, 0], ["P", "4e", 0, 0.6818, 0.25], ["O", "4e", 0, 0.0827, 0.25], ["O", "8f", 0.0905, 0.2173, 0.6317], ["O", "8f", 0.1779, 0.4233, 0.9006]], "relaxed_in": "r²SCAN", "starting_structure": "a calculated one from the Alexandria database"}, "values": {"has_imaginary_modes": false, "highest_frequency_cm-1": 1108, "optical_frequencies_at_gamma_cm-1": [41, 46, 73, 91, 96, 125, 127, 134, 146, 168, 189, 197, 209, 221, 231, 244, 249, 258, 282, 291, 293, 301, 315, 370, 401, 427, 466, 501, 516, 524, 548, 556, 567, 582, 590, 734, 794, 963, 968, 969, 981, 984, 988, 1010, 1038], "highest_longitudinal_frequency_at_gamma_cm-1": 1108, "frequencies_at_zone_boundary_cm-1": {"q = (1/2, 1/2, 0)": [29, 43, 56, 81, 82, 96, 116, 123, 127, 133, 150, 163, 165, 179, 186, 195, 216, 224, 231, 239, 256, 295, 296, 307, 318, 321, 374, 380, 453, 478, 494, 513, 531, 545, 561, 569, 587, 602, 743, 794, 963, 968, 974, 990, 995, 1009, 1010, 1094], "q = (1, 0, 0) ≡ (0, 1, 0)": [32, 42, 52, 73, 91, 92, 107, 129, 140, 142, 147, 151, 182, 186, 194, 198, 217, 220, 233, 250, 272, 279, 281, 306, 309, 321, 356, 381, 473, 490, 503, 513, 519, 550, 568, 568, 589, 589, 735, 794, 961, 964, 968, 983, 1000, 1016, 1028, 1089], "q = (1/2, 1/2, 1/2)": [41, 44, 62, 71, 94, 106, 107, 115, 123, 141, 147, 170, 183, 189, 190, 204, 223, 231, 235, 244, 244, 274, 291, 298, 304, 320, 377, 379, 462, 468, 495, 505, 516, 555, 560, 568, 589, 603, 766, 784, 963, 966, 976, 981, 999, 999, 1021, 1096], "q = (0, 0, 1/2)": [42, 42, 66, 66, 73, 73, 108, 108, 128, 128, 167, 167, 175, 175, 211, 211, 229, 229, 237, 237, 270, 270, 289, 289, 313, 313, 390, 390, 443, 443, 508, 508, 542, 542, 559, 559, 590, 590, 780, 780, 967, 967, 972, 972, 1004, 1004, 1054, 1054], "q = (1, 0, 1/2) ≡ (0, 1, 1/2)": [42, 42, 66, 66, 89, 89, 123, 123, 156, 156, 161, 161, 187, 187, 196, 196, 226, 226, 239, 239, 250, 250, 291, 291, 314, 314, 372, 372, 486, 486, 494, 494, 534, 534, 566, 566, 593, 593, 767, 767, 966, 966, 975, 975, 1006, 1006, 1059, 1059]}, "dispersion_cm-1": {"(ζ, 0, 0)": {"ζ = 0": [0, 0, 0, 41, 46, 73, 95, 96, 125, 127, 136, 146, 168, 189, 199, 209, 231, 244, 244, 258, 282, 291, 293, 301, 305, 348, 370, 401, 427, 466, 501, 520, 524, 548, 556, 567, 582, 600, 734, 794, 963, 968, 969, 983, 984, 1010, 1038, 1081], "ζ = 1/2*": [29, 43, 55, 69, 69, 83, 116, 118, 129, 144, 149, 167, 171, 175, 186, 203, 215, 234, 238, 243, 280, 284, 288, 307, 312, 313, 365, 387, 451, 481, 498, 510, 528, 531, 565, 571, 589, 598, 744, 794, 962, 969, 980, 986, 994, 999, 1042, 1073], "ζ = 1": [32, 42, 52, 73, 91, 92, 107, 129, 140, 142, 147, 151, 182, 186, 194, 198, 217, 220, 233, 250, 272, 279, 281, 306, 309, 321, 356, 381, 473, 490, 503, 513, 519, 550, 568, 568, 589, 589, 735, 794, 961, 964, 968, 983, 1000, 1016, 1028, 1089]}, "(0, ζ, 0)": {"ζ = 0": [0, 0, 0, 41, 46, 73, 91, 96, 125, 128, 134, 146, 169, 189, 197, 209, 221, 239, 244, 249, 258, 291, 291, 293, 315, 340, 370, 408, 427, 488, 501, 516, 535, 548, 567, 573, 582, 590, 734, 794, 967, 968, 969, 981, 984, 988, 1038, 1108], "ζ = 1/2*": [20, 40, 44, 65, 74, 86, 118, 120, 130, 139, 139, 146, 159, 179, 195, 211, 215, 221, 231, 239, 276, 281, 297, 305, 317, 322, 374, 385, 447, 491, 501, 513, 530, 548, 565, 573, 583, 594, 734, 794, 963, 964, 970, 985, 994, 999, 1032, 1100], "ζ = 1": [32, 42, 52, 73, 91, 92, 107, 129, 140, 142, 147, 151, 182, 186, 194, 198, 217, 220, 233, 250, 272, 279, 281, 306, 309, 321, 356, 381, 473, 490, 503, 513, 519, 550, 568, 568, 589, 589, 735, 794, 961, 964, 968, 983, 1000, 1016, 1028, 1089]}, "(0, 0, ζ)": {"ζ = 0": [0, 0, 0, 41, 52, 73, 92, 96, 125, 127, 134, 146, 168, 196, 209, 209, 231, 244, 245, 258, 280, 282, 291, 293, 301, 316, 370, 401, 427, 466, 501, 524, 528, 548, 556, 567, 582, 591, 734, 822, 963, 968, 969, 984, 988, 1010, 1038, 1066], "ζ = 1/4*": [26, 39, 47, 50, 75, 80, 98, 105, 111, 127, 153, 155, 169, 192, 198, 217, 223, 239, 242, 258, 266, 277, 290, 294, 307, 314, 377, 398, 431, 459, 502, 519, 533, 547, 557, 564, 584, 592, 748, 810, 964, 968, 969, 978, 995, 1009, 1043, 1063], "ζ = 1/2": [42, 42, 66, 66, 73, 73, 108, 108, 128, 128, 167, 167, 175, 175, 211, 211, 229, 229, 237, 237, 270, 270, 289, 289, 313, 313, 390, 390, 443, 443, 508, 508, 542, 542, 559, 559, 590, 590, 780, 780, 967, 967, 972, 972, 1004, 1004, 1054, 1054]}}, "density_of_states": {"bin_width_cm-1": 100, "percent_of_modes": [12, 19, 18, 9, 6, 14, 1, 4, 0, 11, 6, 0]}, "mean_frequency_cm-1": 422, "mean_frequency_by_element_cm-1": {"Ag": 91, "Sn": 204, "P": 628, "O": 490}, "debye_temperature_of_the_mean_frequency_K": 809, "widest_gap_cm-1": 130, "branch_groups": [{"branches": 26, "range_cm-1": [0, 348], "kinetic_energy_percent": {"O": 48, "Ag": 23, "Sn": 21}}, {"branches": 2, "range_cm-1": [356, 408], "kinetic_energy_percent": {"O": 97}}, {"branches": 8, "range_cm-1": [427, 574], "kinetic_energy_percent": {"O": 82, "P": 15}}, {"branches": 2, "range_cm-1": [581, 604], "kinetic_energy_percent": {"O": 76, "P": 22}}, {"branches": 2, "range_cm-1": [733, 831], "kinetic_energy_percent": {"O": 91}}, {"branches": 8, "range_cm-1": [961, 1108], "kinetic_energy_percent": {"O": 70, "P": 30}}], "zero_point_energy_meV_per_atom": 78.5, "vibrational_free_energy_meV_per_atom": {"50 K": 78, "100 K": 76, "200 K": 65, "298 K": 47, "600 K": -41, "1000 K": -211}, "vibrational_entropy_J_per_K_mol_atoms": {"50 K": 2.3, "100 K": 6.5, "200 K": 14.2, "298 K": 20.6, "600 K": 34.7, "1000 K": 46.5}, "isochoric_heat_capacity_J_per_K_mol_atoms": {"50 K": 3.9, "100 K": 8.4, "200 K": 14.2, "298 K": 17.6, "600 K": 22.2, "1000 K": 23.8}, "isochoric_specific_heat_at_298_K_J_per_g_K": 0.417, "mean_on_site_force_constant_N_per_m": {"Ag": 81, "Sn": 423, "P": 937, "O": 309}, "rms_displacement_along_one_axis_at_298_K_Å": null, "rms_displacement_along_one_axis_at_0_K_Å": null, "rms_displacement_by_axis_at_298_K_Å": null}, "ground_state": {"method": "r²SCAN", "program": "dft", "energy_above_hull_meV_per_atom": 30, "magnetic_order": "none"}, "notes_on_the_results": {"notes": ["No mode is imaginary at the wavevectors that were calculated. Between them the interpolation dips to 13i cm⁻¹ in a few modes, which is probably its own error. Calculated directly at q = (0, 1/4, 0), where it gave 13i, the lowest mode is 10 cm⁻¹.", "The zone's boundary is listed only where a wave doubles the cell. The softest mode there has 82% of its kinetic energy on Ag and 11% on Sn, and moves the atoms mostly along c. Ag moves furthest.", "The displacements are unsettled and may be far off, and the sums at 50 to 200 K are less sure than the rest, since they rest on the longest waves, which the interpolation makes too soft.", "The dispersion's lines are in the reciprocal axes of the conventional cell, and run from Γ up to the wave that doubles the primitive cell. A point with * is interpolated, which is least sure for the lowest branches, and can make a real mode imaginary. At ζ = 0 the longitudinal modes have their shift for that direction. Here the interpolation may well make the lowest modes too soft."]}, "run_times": {"this_property": ["r²SCAN single point (16 atoms, 128 k-points): 18 s on 4 vCPUs (AMD EPYC).", "r²SCAN single point, 137 runs: from 11 s (16 atoms, 128 k-points) to 2.2 min (128 atoms, 20 k-points) on 16 vCPUs (AMD EPYC), summing to 67 min.", "r²SCAN DFPT permittivity and Born charges with their ground state (16 atoms, 84 k-points, further k-points of its own for the field's response): 51 s on 16 vCPUs (AMD EPYC).", "phonopy, phonon spectrum and thermal properties from given force constants (16 atoms): 5 s on 4 vCPUs (AMD EPYC).", "phonopy, phonon density of states from given force constants (16 atoms): 3 s on 4 vCPUs (AMD EPYC).", "phonopy, phonon dispersion from given force constants (16 atoms): 2 s on 4 vCPUs (AMD EPYC).", "Together these used 18 vCPU-hours."]}}